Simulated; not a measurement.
{"molecule": "Ti(C5Me5)(OMe)2", "what": "The cross section and rate for the ionisation of dimethoxo(pentamethylcyclopentadienyl)titanium by electrons, with its polarisability, in the gas", "formula": "C12H21O2Ti", "ligands": {"C5Me5": "pentamethylcyclopentadienyl", "OMe": "methoxo"}, "about": "Each species is calculated as one molecule in vacuum, in its lowest form found. Molecules are chosen to fill series, and some have never been made.", "series": ["The ions of Ti(OMe)2X, in the gas", "The ions of Ti(C5Me5)(OMe)ₙ, in the gas"], "method": {"structure": "The lowest form found of the neutral, a doublet, from starts that the learned potential OrbMol-v2 proposed. It was relaxed in ωB97X-D3(BJ), in PySCF.", "cross_section": "The binary-encounter-Bethe (BEB) model of Kim and Rudd (Phys. Rev. A 50, 3954), a formula with no fitted constant, on the binding and kinetic energies of Hartree–Fock orbitals from PySCF 2.15.1. Those are in def2-TZVP. The level with the largest share (96%) of the orbital that ωB97X-D3(BJ)'s ion lacks is moved to ωB97M-V's vertical ionisation energy, as is any that lies above that, and the others keep Hartree–Fock's energies, which are often too deep. The rates depend strongly on those levels, so they're rougher than the peak. It's the total over all the ions that a collision gives, but leaves out excitation followed by autoionisation. Orbitals of like energies are listed together. Atoms beyond Ne have that basis uncontracted, and SBKJC core potentials, after Huo and Kim (Chem. Phys. Lett. 319, 576). Ionisation from those cores is left out.", "on_G₀W₀'s_levels": "The same sum, on ωB97X-D3(BJ)'s orbitals in that basis, with their binding energies from PySCF's G₀W₀ (density-fitted, by analytic continuation), and with no level moved. Each estimates a band of the photoelectron spectrum, without spin–orbit coupling, though beyond about 20 eV a real band often breaks up into satellites. Levels that DFT puts deeper than 40 eV only keep DFT's energies, and are marked so. A level's make-up is Löwdin's, in the free atoms' orbitals. Each spin has levels of its own, which only roughly stand for the ion's multiplets.", "dipole_and_polarisability": "ωB97M-V without its VV10 term, in PySCF, with all electrons in x2c-TZVPPall and diffuse functions. The polarisability is the electronic part alone, from the dipole in small static fields."}, "checks_against_measurements": ["On 1 measured peak cross section of a transition metal's compound, BEB on Hartree–Fock's levels is off by 0.30 Å² (2.0%), but that is too few to judge. BEB on G₀W₀'s levels is off by 9.7%.", "The rates, and the cross sections away from the peak, aren't checked.", "On 23 measured first photoelectron bands of transition metals' compounds (mostly closed shells), G₀W₀ is off by a mean of 0.25 eV (2.6%) and at most 0.7 eV, which passes the limit of 5% that was set beforehand. Their deeper levels aren't checked.", "On 16 measured polarisabilities (of hydrides, halides, three metallocenes and OsO4), ωB97M-V is off by a mean of 0.31 Å³ (3.6%), which passes the limit of 6% that was set beforehand, as do its trends. It had no case like this one, so this counts as unchecked."], "vertical_ionisation_energy_eV": {"ωB97M-V": 6.17, "PBE0-D3(BJ)": 6.0, "r²SCAN-D4": 5.79, "B2GP-PLYP-D3(BJ)": 5.73}, "Hartree–Fock_orbitals_[binding_eV,kinetic_eV,electrons]": [[8.2, 36.0, 2], [8.5, 34.0, 2], [10.6, 98.2, 1, "moved to the ionisation energy"], [11.1, 53.1, 2], [11.4, 50.9, 4], [11.8, 49.2, 2], [12.9, 30.5, 2], [12.9, 38.2, 4], [13.9, 38.8, 4], [14.3, 29.1, 2], [14.9, 27.6, 8], [15.6, 27.1, 4], [16.0, 31.7, 6], [16.1, 47.1, 1], [16.1, 51.9, 2], [16.2, 37.2, 3], [16.3, 32.6, 4], [17.1, 31.6, 4], [19.0, 34.4, 4], [23.0, 40.3, 4], [24.1, 43.8, 4], [26.2, 35.6, 6], [28.5, 37.4, 4], [32.2, 38.5, 2], [34.9, 71.3, 4], [47.6, 66.1, 1], [49.1, 64.5, 2], [50.8, 65.2, 3], [78.9, 37.1, 1], [80.7, 37.2, 1], [305.6, 435.9, 24], [557.9, 794.4, 4]], "BEB_cross_section_Å²": {"8 eV": 0.158, "10 eV": 0.96, "12 eV": 2.02, "15 eV": 4.6, "20 eV": 11.8, "30 eV": 23.0, "50 eV": 32.9, "70 eV": 35.3, "100 eV": 34.8, "200 eV": 28.1, "500 eV": 16.7, "1000 eV": 10.2}, "its_peak": {"eV": 78, "Å²": 35.5}, "BEB_rate_coefficient_for_Maxwellian_electrons_m³_per_s": {"kT = 2 eV": {"value": 1.3e-15, "with_the_methods'_highest_and_lowest_ionisation_energies": [1.3e-15, 1.4e-15]}, "kT = 3 eV": {"value": 7.9e-15, "with_the_methods'_highest_and_lowest_ionisation_energies": [7.9e-15, 8.3e-15]}, "kT = 5 eV": {"value": 4.6e-14, "with_the_methods'_highest_and_lowest_ionisation_energies": [4.6e-14, 4.7e-14]}, "kT = 10 eV": {"value": 2.3e-13, "with_the_methods'_highest_and_lowest_ionisation_energies": [2.3e-13, 2.4e-13]}}, "on_G₀W₀'s_levels": {"G₀W₀_levels_[binding_eV,kinetic_eV,electrons,make-up]": [[6.3, 91.0, 1, "83% Ti 3d"], [7.9, 41.3, 2, "71% C 2p"], [8.1, 37.4, 2, "76% C 2p"], [9.6, 54.7, 2, "68% O 2p"], [10.0, 54.5, 4, "66% O 2p"], [10.4, 53.2, 2, "57% O 2p"], [11.7, 30.9, 2, "71% C 2p, 23% H 1s"], [11.7, 39.1, 4, "81% C 2p"], [12.6, 40.0, 4, "86% C 2p"], [13.3, 29.9, 2, "60% C 2p, 38% H 1s"], [13.9, 28.2, 8, "61% C 2p, 35% H 1s"], [14.4, 28.5, 4, "61% C 2p, 30% H 1s"], [14.6, 47.8, 2, "40% O 2p, 35% C 2p"], [14.6, 55.6, 2, "50% O 2p, 24% C 2p"], [14.7, 32.6, 6, "57% C 2p, 24% H 1s"], [14.9, 31.4, 6, "54% C 2p, 25% H 1s"], [15.4, 30.6, 4, "70% C 2p"], [16.9, 34.2, 4, "70% C 2p"], [20.0, 41.5, 4, "41% C 2s, 34% C 2p"], [21.3, 45.9, 4, "36% C 2s, 32% H 1s"], [22.8, 36.5, 6, "48% C 2s, 28% H 1s"], [24.3, 38.0, 4, "59% C 2s, 23% C 2p"], [26.8, 39.4, 2, "69% C 2s, 21% C 2p"], [29.4, 71.2, 4, "63% O 2s"], [42.2, 64.6, 2, "98% Ti 3p", "DFT's"], [43.4, 64.4, 4, "96% Ti 3p", "DFT's"], [68.2, 36.7, 2, "96% Ti 3s", "DFT's"], [279.7, 435.5, 24, "99% C 1s", "DFT's"], [521.9, 793.8, 4, "100% O 1s", "DFT's"]], "BEB_cross_section_Å²": {"8 eV": 0.163, "10 eV": 1.15, "12 eV": 2.84, "15 eV": 6.69, "20 eV": 15.7, "30 eV": 28.6, "50 eV": 39.0, "70 eV": 41.3, "100 eV": 40.2, "200 eV": 32.1, "500 eV": 18.9, "1000 eV": 11.5}, "its_peak": {"eV": 74, "Å²": 41.3}, "BEB_rate_coefficient_for_Maxwellian_electrons_m³_per_s": {"kT = 2 eV": 1.7e-15, "kT = 3 eV": 1.1e-14, "kT = 5 eV": 6.1e-14, "kT = 10 eV": 2.9e-13}, "agreement": "Its first level, at 6.34 eV, is 3% above ωB97M-V's vertical ionisation energy. Its peak is 16% above that on Hartree–Fock's levels, and its rate at kT = 3 eV is 36% above theirs."}, "in_ωB97M-V": {"dipole_moment_D": 1.62, "mean_polarisability_Å³": 27.1}, "atoms_in_ωB97X-D3(BJ)_Å": "Ti 0.000 0.000 0.000; C 1.367 2.981 0.832; C 0.524 2.274 -0.192; C -0.895 2.139 -0.138; C -1.801 2.725 0.909; C -1.307 1.434 -1.308; C -2.727 1.105 -1.669; C -0.146 1.103 -2.060; C -0.123 0.347 -3.360; C 0.990 1.624 -1.368; C 2.423 1.514 -1.809; H 1.329 4.074 0.686; H 2.421 2.675 0.768; H 1.022 2.771 1.856; H -2.110 3.749 0.638; H -2.717 2.127 1.032; H -1.304 2.779 1.889; H -2.779 0.280 -2.392; H -3.311 0.809 -0.785; H -3.230 1.976 -2.122; H 0.840 -0.161 -3.514; H -0.282 1.024 -4.217; H -0.911 -0.420 -3.394; H 2.724 2.390 -2.408; H 3.105 1.451 -0.948; H 2.588 0.619 -2.426; C 2.514 -0.116 1.913; O 1.339 -0.309 1.194; H 2.376 0.634 2.713; H 2.840 -1.060 2.386; H 3.335 0.234 1.259; C -2.107 -2.206 -0.833; O -1.115 -1.414 -0.265; H -3.115 -1.841 -0.564; H -2.035 -2.215 -1.937; H -2.021 -3.251 -0.482", "run_times": ["ωB97X-D3(BJ) relaxations of a neutral species, with its vibrations, and its single points in four functionals and with spin–orbit coupling, and its ions at that structure, its Hartree–Fock orbitals and its dipole in small fields, in PySCF (36 atoms): 7,787 s on 16 vCPUs (AMD EPYC).", "ωB97X-D3(BJ) single points of a neutral and its cation, with the neutral's Hartree–Fock orbitals and G0W0 levels, in PySCF (36 atoms): 1,186 s on 32 vCPUs (AMD EPYC)."]}